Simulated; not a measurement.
{"reaction": "[Hf(OH)₆]²⁻ + C₇H₆O₃ ⇌ [Hf(C₇H₄O₃)(OH)₄]²⁻ + 2 H₂O", "what": "Exchange of hydroxide, oxide or water for C₇H₆O₃, to give Hf(IV) with 1 × salicylate, at a net charge of −2", "ligand": {"name": "salicylate", "as_a_neutral_molecule": "C₇H₆O₃", "SMILES_without_its_movable_protons,_and_with_its_donors_numbered": "[O-:1]c1ccccc1C([O-:2])=[O:3]"}, "about": "An equilibrium in water at 25 °C and infinite dilution, of the sort that decides what wet etches, cleans and polishes dissolve and keep in solution. A complex here has one central atom, and is given in its lowest form found, with whatever number of bound waters that has. Ions and ligands are crossed to fill series, so many of these species would really precipitate, polymerise or react further, or form too slowly to be seen, and none of that is considered.", "series": ["Exchange of hydroxide, oxide or water for C₇H₆O₃, to give M(IV) with 1 × salicylate, at a net charge of −2", "Exchange of hydroxide, oxide or water for L, with a charge of 0, to give Hf(IV) with 1 × L, at a net charge of −2", "Exchange of hydroxide, oxide or water for C₇H₆O₃, to give Hf(IV) with n × salicylate, at a net charge of −2", "Exchange of hydroxide, oxide or water for C₇H₆O₃, to give Hf(IV) with 1 × salicylate, at a net charge of q"], "method": {"solvent": "There are two models of the water, both inside a continuum. The fuller one gives each solute 12 explicit outer waters, beyond any that are bound to its centre. The other has no outer waters. The continuum has no hydrogen bonds, and hydrates small or highly charged ions too weakly, so without outer waters a reaction that neutralises charge is often too favourable by many powers of ten.", "structures": "The learned potential OrbMol-v2, with a cheap continuum and corrections from DFT, searched the number of bound waters, the donors, the protons' places, the shape and the conformation. The lowest forms were then relaxed in B3LYP-D4 by PySCF, in C-PCM water with SMD's radii, with def2-SVP on H to F, def2-TZVP on heavier atoms (less the main groups' f functions), and diffuse functions on N, chalcogens and halogens. They were ranked by their free energy in ωB97M-V, the main method, less 8 kJ/mol for each bound water, which is our estimate of its gain from outer waters. The lowest was given outer waters, as were any close second and any likely form with one or two more bound waters, which may last only among outer ones. The lowest of those was then taken, by that method and the potential's vibrations, or by DFT's own where those were in doubt. It's used in every method. The model with no outer waters uses the form from which that cluster was begun, which needn't be its own lowest. Except under its clusters, a species is described below as it is with no outer waters.", "outer_waters": "The learned potential searched about 250 arrangements of the outer waters on that form, and B3LYP-D4 relaxed the whole of the likeliest cluster in which the solute keeps its protons and ligands. Its vibrations are from one-sided differences of DFT's forces, less the potential's estimate of their anharmonic error. A solute X has the chemical potential of X(H₂O)₁₂, less that of (H₂O)₁₂ at a twelfth of the liquid's concentration. One minimum so stands for the liquid's many arrangements. Bound waters may come off as it relaxes, which leaves more than 12 outer ones, and those further ones are subtracted at water's own chemical potential. The solute's conformation isn't searched again among the waters, so it may keep an inner hydrogen bond that they would really open. A free ligand, or an ion with only water's ligands, usually has the mean of two or three independent searches. Any CCSD(T) value with outer waters is ωB97M-V's, plus what CCSD(T) changes in the reaction without them, in which each proton is for this counted as H₃O⁺ less H₂O. There is none if a species has another form among the waters.", "free_energies": "All methods share the terms for nuclear motion: a rigid rotor with B3LYP-D4's unscaled harmonic vibrations, from differences of its forces, with Grimme's free-rotor entropy for modes under about 100 cm⁻¹. Small imaginary wavenumbers, which waters' nearly free turns often give, count as real. The terms include the spin's multiplicity and the symmetry number, which for a complex and its clusters is that of its donors on the nearest ideal polyhedron, halved if it's chiral and its ligand isn't. A linear complex has the whole molecule's, if that is larger. Other forms, conformers and orbital degeneracy aren't counted. Solutes are at 1 mol/L, and water is the pure liquid.", "stand_ins": "So it searched again, with a closed-shell element standing in for the centre, for the forms and outer waters of [Hf(OH)₆]²⁻, and for the forms and outer waters of [Hf(C₇H₄O₃)(OH)₄]²⁻. DFT relaxed both results with the real element, and the second was taken if it was clearly lower or a new form.", "energies": "Final energies are single points by PySCF, in the def2-TZVPD basis with density fitting, in SMD's continuum of water at 25 °C, with SMD18's radii for Br and I and at least 2 Å for each metal. Elements past Kr have def2's scalar-relativistic core potentials, and there is no other relativity, no spin–orbit coupling and no counterpoise correction. The second continuum is C-PCM, with 1.2 times the van der Waals radii (1.32 Å for H, and at least 2.4 Å for metals) and no surface tensions. The values in a vacuum are on the same structures. There most ions with two or more negative charges don't bind their last electrons, which only the basis holds in. CCSD(T) is a composite estimate of its basis limit in a vacuum, with ωB97M-V's solvation energy added: Hartree–Fock in quadruple zeta, MP2's correlation extrapolated from triple and quadruple zeta (both by PySCF), and Psi4's DLPNO-CCSD(T) less its local MP2 in triple zeta, with its normal cut-offs, but for a tight one on pairs and looser ones on triples. The bases are jun-cc-pV(n+d)Z for H, B to F and Al to Cl, cc-pwCVnZ for the d block, and aug-cc-pwCVnZ less its highest diffuse shell for the heavier p block, with core potentials from Cu on. The d block's outer cores and the heavier p block's d shells are correlated, and other cores are frozen. On 14 small reactions of ours, the local approximation was 0.014 eV (0.6% of their mean size) from canonical CCSD(T) on average, and at most 0.04 eV (3%), and bound every complex a little too weakly.", "water": "With outer waters, a water molecule's chemical potential is the step from (H₂O)₁₂ to (H₂O)₁₃, by the means of about 16 searches of each. Without them, it's that of one molecule in the continuum, at 55.34 mol/L.", "properties": "Charges, spins and Wiberg's bond orders are of ωB97M-V's orbitals in SMD, in intrinsic atomic orbitals that are built on the free atoms' Hartree–Fock orbitals. The frontier levels are that calculation's too, where the lowest empty one is often a diffuse state, and the dipole is about the centre of mass.", "tests": "Of 464 species that were searched again with twice the starts, 13 came out over 14 kJ/mol lower with outer waters, which is 2.5 powers of ten in a constant, and 13 as much higher. The largest fall was 25 kJ/mol. Of 925 searches of outer waters on ions that had several, 1 ended over 25 kJ/mol above their middle one, or the lower of two. Such a stray is left out, but wouldn't be noticed in a complex with a ligand, which nearly always has only one. In 189 reactions with no outer waters, ωB97M-V/def2-QZVPPD was 2.9 kJ/mol from the main method on average (4.2% of their free energies' mean size). In 189 reactions with no outer waters, ωB97M-V by Psi4 was 0.9 kJ/mol from the main method on average (1.3% of their free energies' mean size).", "runs": "The runs below include those on rival forms, whose warnings needn't apply to the forms that are used."}, "doubts": ["Some of these results are doubtful; see the notes after them."], "results": [{"model": "with 12 outer waters", "equation": "[Hf(OH)₆]²⁻ + C₇H₆O₃ ⇌ [Hf(C₇H₄O₃)(OH)₄]²⁻ + 2 H₂O", "known_error": "We found too few measured constants of this sort to check it. As a rough guide, this is the check of our binding constants. Against 553 binding constants that were measured, or follow from measured constants, ωB97M-V's values with 12 outer waters were 2.5 powers of ten off on average (50% of their mean size), with a mean error of +1.8.", "scatter": "Independent searches of one solute's outer waters scatter by about 6 kJ/mol, which here is a standard deviation of about 1.3 in the value.", "log₁₀ K of exchange": {"ωB97M-V": 13.1, "PBE0-D3(BJ)": 13.6, "r²SCAN-D4": 12.6, "CCSD(T)": 14.3}, "agreement": "The 4 methods agree in sign, and span 1.7, or 13% of ωB97M-V's value. They share the structures and the model of the water, whose errors aren't in that spread."}, {"model": "with no outer waters", "equation": "[Hf(OH)₆]²⁻ + C₇H₆O₃ ⇌ [Hf(C₇H₄O₃)(OH)₄]²⁻ + 2 H₂O", "known_error": "We found too few measured constants of this sort to check it. As a rough guide, this is the check of our binding constants. Against 553 binding constants that were measured, or follow from measured constants, ωB97M-V's values with no outer waters were 9.3 powers of ten off on average (185% of their mean size), with a mean error of +9.3.", "log₁₀ K of exchange": {"ωB97M-V": 15.3, "PBE0-D3(BJ)": 15.8, "r²SCAN-D4": 15.0, "LC-ωPBE-D3(BJ)": 16.1, "CCSD(T)": 16.4}, "agreement": "The 5 methods agree in sign, and span 1.4, or 9% of ωB97M-V's value. They share the structures and the model of the water, whose errors aren't in that spread.", "in_another_continuum": {"ωB97M-V in C-PCM": 17.2}}], "free_energy's_parts_kJ_per_mol": {"ωB97M-V energy in a vacuum": -173.3, "ωB97M-V SMD solvation": 101.8, "B3LYP-D4 nuclear motion, with spin and symmetry": -16.0, "total with no outer waters": -87.5, "ωB97M-V change to the model with outer waters": 12.5, "total with 12 outer waters": -75.0}, "species": [{"species": "[Hf(OH)₆]²⁻", "spin": "singlet", "coordination_number": 6, "shape": "octahedral", "bonds_to_the_centre": [{"donor": "OH", "B3LYP-D4_lengths_Å": [2.108, 2.112, 2.114, 2.118, 2.126, 2.126], "ωB97M-V_bond_orders": [0.65, 0.64, 0.63, 0.62, 0.61, 0.61]}], "ωB97M-V_charges_e": {"Hf": 1.63, "OH, on average": -0.6}, "most_positive_proton": {"on": "O", "ωB97M-V_charge_e": 0.374, "B3LYP-D4_bond_length_Å": 0.967}, "ωB97M-V_levels_eV": {"highest filled": -9.742, "lowest empty": 0.902}, "ωB97M-V_dipole_D": 4.45, "ωB97M-V_SMD_solvation_energy_kJ_per_mol": -929.7, "CCSD_T1_diagnostic": 0.016, "B3LYP-D4_zero_point_energy_kJ_per_mol": 187.4, "B3LYP-D4_symmetric_stretch_of_the_bonds_to_the_centre_cm⁻¹": 537, "symmetry_number": 24, "searched": {"relaxations by the learned potential": 528, "constitutions ranked by DFT": 17, "forms that DFT began to relax": 11}, "its_clusters_with_outer_waters": [{"hydrogen_bonds_given_to_the_outer_waters": 6, "hydrogen_bonds_taken_from_them": 11, "ωB97M-V_charge_on_them_e": -0.8, "B3LYP-D4_bonds_to_the_centre_Å": {"OH": [2.093, 2.116, 2.118, 2.132, 2.136, 2.139]}, "ωB97M-V_chemical_potential_less_that_with_no_outer_waters_kJ_per_mol": -43.4}, {"hydrogen_bonds_given_to_the_outer_waters": 4, "hydrogen_bonds_taken_from_them": 11, "ωB97M-V_charge_on_them_e": -0.84, "B3LYP-D4_bonds_to_the_centre_Å": {"OH": [2.063, 2.105, 2.118, 2.138, 2.14, 2.162]}, "ωB97M-V_chemical_potential_less_that_with_no_outer_waters_kJ_per_mol": -56.5}, {"hydrogen_bonds_given_to_the_outer_waters": 4, "hydrogen_bonds_taken_from_them": 11, "ωB97M-V_charge_on_them_e": -0.83, "B3LYP-D4_bonds_to_the_centre_Å": {"OH": [2.102, 2.112, 2.114, 2.127, 2.134, 2.139]}, "ωB97M-V_chemical_potential_less_that_with_no_outer_waters_kJ_per_mol": -53.1}]}, {"species": "C₇H₆O₃", "spin": "singlet", "the_ligands'_movable_protons_are_on": {"phenolic O": 1, "carboxyl O": 1}, "most_positive_proton": {"on": "O", "ωB97M-V_charge_e": 0.435, "B3LYP-D4_bond_length_Å": 0.976}, "ωB97M-V_most_negative_donor's_charge_e": -0.59, "ωB97M-V_levels_eV": {"highest filled": -8.823, "lowest empty": 0.393}, "ωB97M-V_dipole_D": 3.48, "ωB97M-V_SMD_solvation_energy_kJ_per_mol": -26.5, "CCSD_T1_diagnostic": 0.0147, "B3LYP-D4_zero_point_energy_kJ_per_mol": 313.2, "symmetry_number": 1, "searched": {"relaxations by the learned potential": 176, "constitutions ranked by DFT": 2, "forms that DFT began to relax": 3}, "its_clusters_with_outer_waters": [{"hydrogen_bonds_given_to_the_outer_waters": 1, "hydrogen_bonds_taken_from_them": 3, "ωB97M-V_charge_on_them_e": -0.01, "ωB97M-V_chemical_potential_less_that_with_no_outer_waters_kJ_per_mol": 15.4}, {"hydrogen_bonds_given_to_the_outer_waters": 1, "hydrogen_bonds_taken_from_them": 3, "ωB97M-V_charge_on_them_e": 0.0, "ωB97M-V_chemical_potential_less_that_with_no_outer_waters_kJ_per_mol": 11.0}, {"hydrogen_bonds_given_to_the_outer_waters": 1, "hydrogen_bonds_taken_from_them": 4, "ωB97M-V_charge_on_them_e": -0.02, "ωB97M-V_chemical_potential_less_that_with_no_outer_waters_kJ_per_mol": 16.0}]}, {"species": "[Hf(C₇H₄O₃)(OH)₄]²⁻", "spin": "singlet", "coordination_number": 6, "shape": "octahedral", "opposite_each_other": ["OH and OH", "OH and carboxyl O of C₇H₄O₃", "OH and phenolic O of C₇H₄O₃"], "bonds_to_the_centre": [{"donor": "phenolic O of C₇H₄O₃", "B3LYP-D4_lengths_Å": [2.127], "ωB97M-V_bond_orders": [0.52]}, {"donor": "carboxyl O of C₇H₄O₃", "B3LYP-D4_lengths_Å": [2.188], "ωB97M-V_bond_orders": [0.43]}, {"donor": "OH", "B3LYP-D4_lengths_Å": [2.064, 2.073, 2.088, 2.1], "ωB97M-V_bond_orders": [0.71, 0.7, 0.68, 0.66]}], "ωB97M-V_charges_e": {"Hf": 1.64, "C₇H₄O₃": -1.38, "OH, on average": -0.57}, "most_positive_proton": {"on": "O", "ωB97M-V_charge_e": 0.384, "B3LYP-D4_bond_length_Å": 0.966}, "ωB97M-V_levels_eV": {"highest filled": -8.03, "lowest empty": 0.866}, "ωB97M-V_dipole_D": 9.73, "ωB97M-V_SMD_solvation_energy_kJ_per_mol": -792.8, "CCSD_T1_diagnostic": 0.0161, "B3LYP-D4_zero_point_energy_kJ_per_mol": 377.7, "symmetry_number": 1, "searched": {"relaxations by the learned potential": 440, "constitutions ranked by DFT": 56, "forms that DFT began to relax": 18}, "B3LYP-D4_harmonic_wavenumbers_cm⁻¹": "25 45 71 89 102 122 140 146 158 171 185 193 199 205 214 228 232 276 290 382 408 421 428 444 445 448 472 497 506 535 550 583 625 672 722 781 827 845 892 897 991 1017 1054 1109 1146 1164 1252 1288 1367 1382 1482 1494 1565 1601 1651 3171 3186 3193 3207 3833 3837 3840 3843", "B3LYP-D4_atoms_Å": "Hf 0.000 0.000 0.000; O 0.677 1.463 -1.388; C 1.618 1.559 -2.307; C 1.763 2.792 -2.995; C 2.726 2.970 -3.979; C 3.592 1.918 -4.323; C 3.466 0.703 -3.660; C 2.499 0.490 -2.655; C 2.448 -0.857 -2.003; O 3.230 -1.761 -2.374; O 1.593 -1.062 -1.059; H 1.085 3.606 -2.724; H 2.807 3.935 -4.487; H 4.351 2.051 -5.096; H 4.130 -0.124 -3.915; O -1.553 1.201 0.637; O -0.200 -1.610 1.292; O 1.405 0.771 1.357; O -1.340 -0.847 -1.358; H -1.400 1.872 1.316; H 0.434 -1.735 2.011; H 1.968 1.505 1.078; H -1.052 -1.449 -2.057", "its_clusters_with_outer_waters": [{"hydrogen_bonds_given_to_the_outer_waters": 2, "hydrogen_bonds_taken_from_them": 9, "ωB97M-V_charge_on_them_e": -0.63, "B3LYP-D4_bonds_to_the_centre_Å": {"phenolic O of C₇H₄O₃": [2.127], "carboxyl O of C₇H₄O₃": [2.164], "OH": [2.04, 2.095, 2.1, 2.129]}, "ωB97M-V_chemical_potential_less_that_with_no_outer_waters_kJ_per_mol": -42.5}], "the_first_cluster's_B3LYP-D4_atoms_Å": "Hf 0.000 0.000 0.000; O 0.391 1.974 -0.689; C 0.746 2.479 -1.864; C 0.525 3.858 -2.094; C 0.856 4.452 -3.305; C 1.426 3.691 -4.338; C 1.656 2.338 -4.127; C 1.331 1.704 -2.910; C 1.631 0.247 -2.772; O 2.182 -0.375 -3.712; O 1.322 -0.353 -1.677; H 0.074 4.443 -1.290; H 0.666 5.519 -3.450; H 1.685 4.154 -5.292; H 2.100 1.731 -4.917; O -1.319 0.715 1.382; O -0.029 -2.040 0.496; O 1.755 0.140 1.197; O -1.528 -0.265 -1.409; H -1.018 1.165 2.199; H 0.094 -2.269 1.429; H 2.197 1.000 1.135; H -1.378 -0.944 -2.100; O -2.026 -3.537 -0.577; H -2.778 -2.914 -0.493; H -1.281 -3.040 -0.148; O -3.802 -1.292 -0.411; H -2.975 -0.839 -0.739; H -3.873 -1.033 0.519; O 1.548 -3.054 -3.338; H 1.758 -3.227 -2.388; H 1.841 -2.123 -3.484; O 0.645 3.685 1.479; H -0.172 4.226 1.371; H 0.601 3.063 0.715; O -1.786 4.955 1.000; H -2.261 4.116 0.753; H -2.247 5.282 1.786; O 1.450 -0.097 3.835; H 1.606 -0.061 2.847; H 2.325 0.016 4.235; O -2.656 1.952 -2.364; H -2.227 1.096 -2.073; H -3.494 1.685 -2.770; O 3.733 -1.545 0.423; H 4.193 -1.819 1.230; H 3.011 -0.931 0.734; O -2.979 2.615 0.335; H -2.923 2.464 -0.637; H -2.393 1.911 0.720; O 1.998 -3.483 -0.632; H 2.730 -2.904 -0.320; H 1.204 -3.021 -0.258; O -1.201 -2.555 -3.100; H -0.239 -2.756 -3.194; H -1.479 -3.021 -2.280; O -0.233 2.129 3.608; H 0.174 2.696 2.911; H 0.422 1.417 3.784"}], "notes_on_the_results": {"doubts": ["[Hf(OH)₆]²⁻: In a cluster with outer waters: It has an imaginary wavenumber of 114i cm⁻¹, which was counted as real, so it may not be a minimum."]}, "run_times": ["a search by a learned potential (OrbMol-v2, with a cheap continuum), with single points by B3LYP-D4 in C-PCM water in PySCF, 3 runs (3 to 16 atoms): 18 to 310 s each on 8 vCPUs (AMD EPYC).", "relaxation of the likeliest forms by B3LYP-D4 in C-PCM water, in PySCF, 4 runs (13 to 16 atoms): 139 to 195 s each on 8 vCPUs (AMD EPYC).", "a search by a learned potential (OrbMol-v2, with a cheap continuum), with single points and forces by B3LYP-D4 in C-PCM water in PySCF (19 atoms): 246 s on 8 vCPUs (AMD EPYC).", "a search by a learned potential (OrbMol-v2, with a cheap continuum and a closed-shell stand-in for the centre), with single points by B3LYP-D4 in C-PCM water in PySCF (13 atoms): 66 s on 8 vCPUs (Intel Xeon).", "a search by a learned potential (OrbMol-v2, with a cheap continuum and a closed-shell stand-in for the centre), with single points and forces by B3LYP-D4 in C-PCM water in PySCF (19 atoms): 197 s on 8 vCPUs (AMD EPYC).", "relaxation of the likeliest forms by B3LYP-D4 in C-PCM water, in PySCF (3 atoms): 17 s on 4 vCPUs (AMD EPYC).", "vibrations by B3LYP-D4 in C-PCM water, in PySCF (3 atoms): 5 s on 4 vCPUs (AMD EPYC).", "def2-TZVPD single points in PySCF, in four functionals in SMD water, and in ωB97M-V also in C-PCM and a vacuum, 5 runs (3 to 16 atoms): 11 to 269 s each on 4 vCPUs (AMD EPYC).", "vibrations by B3LYP-D4 in C-PCM water, in PySCF, 3 runs (13 to 23 atoms): 157 to 762 s each on 16 vCPUs (Intel Xeon).", "a search for forms with more bound waters by a learned potential (OrbMol-v2, with a cheap continuum), with single points by B3LYP-D4 in C-PCM water in PySCF, 2 runs (19 to 29 atoms): 61 to 275 s each on 8 vCPUs (AMD EPYC).", "a search of outer waters by a learned potential (OrbMol-v2, with a cheap continuum), 7 runs (49 to 59 atoms): 453 to 1,346 s each on 32 vCPUs (AMD EPYC, Intel Xeon).", "relaxation with outer waters by B3LYP-D4 in C-PCM water, in PySCF, 9 runs (49 to 52 atoms): 455 to 1,216 s each on 16 vCPUs (AMD EPYC).", "a search of outer waters by a learned potential (OrbMol-v2, with a cheap continuum), with a closed-shell stand-in for the centre, 4 runs (49 to 59 atoms): 694 to 1,474 s each on 32 vCPUs (AMD EPYC, Intel Xeon).", "vibrations with outer waters by B3LYP-D4 in C-PCM water, in PySCF, 15 runs (49 to 59 atoms): 1,106 to 2,731 s each on 32 vCPUs (AMD EPYC, Intel Xeon).", "def2-TZVPD single points in PySCF, in three functionals in SMD water, 6 runs (49 to 52 atoms): 899 to 1,363 s each on 16 vCPUs (AMD EPYC, Intel Xeon).", "a search by a learned potential (OrbMol-v2, with a cheap continuum), with single points and forces by B3LYP-D4 in C-PCM water in PySCF (32 atoms): 1,026 s on 16 vCPUs (AMD EPYC).", "relaxation of the likeliest forms by B3LYP-D4 in C-PCM water, in PySCF, 2 runs (26 to 29 atoms): 873 to 1,274 s each on 16 vCPUs (AMD EPYC).", "a search by a learned potential (OrbMol-v2, with a cheap continuum and a closed-shell stand-in for the centre), with single points and forces by B3LYP-D4 in C-PCM water in PySCF (32 atoms): 785 s on 16 vCPUs (Intel Xeon).", "def2-TZVPD single points in PySCF, in four functionals in SMD water, and in ωB97M-V also in C-PCM and a vacuum, 4 runs (23 to 26 atoms): 676 to 784 s each on 8 vCPUs (AMD EPYC, Intel Xeon).", "relaxation with outer waters by B3LYP-D4 in C-PCM water, in PySCF, 2 runs (59 atoms): 886 to 1,833 s each on 32 vCPUs (AMD EPYC, Intel Xeon).", "def2-TZVPD single points in PySCF, in three functionals in SMD water (59 atoms): 1,698 s on 32 vCPUs (AMD EPYC)."]}